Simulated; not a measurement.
{"material": "amorphous Al₆₄Hf₃₆ oxide", "family": "amorphous high-κ oxides", "design": {"base": "Hf", "second": "Al", "second_percent": 64, "third": null, "third_percent": 0, "fourth": null, "fourth_percent": 0, "nitrogen": 0}, "nominal_atomic_percent": {"Al": 23.88, "Hf": 13.43, "O": 62.69}, "method": "One cell of this glass, which learned potentials quenched from the melt and DFT then relaxed. One cell's values scatter about the glass's. Springs kept the hot anions from pairing. So fast a quench leaves more disorder than a real glass has, and the composition may really crystallise or unmix. VASP then calculated the cells in r²SCAN+rVV10 at one k-point, without spin. A cell counts as relaxed if no force is over 0.15 eV/Å. A learned potential proposes how the ions follow a strain or a field, and directions in which it slides are pinned. That can leave one cell's modulus a fifth too high. The moduli are Voigt's averages, an upper bound. Neighbours are counted within 1.32 times the cation's usual distance to its three nearest anions, and their means are over the cations. The mean bond length averages each kind of bond's median. The formation energy is from the elements' crystals and molecules, whose runs had their own cutoff and k-meshes, with no correction. The electrons' responses are plain r²SCAN's. The spectrum is of independent electrons on a finer mesh, with the empty bands raised by HSE06's shift. Tauc's line is fitted where α is 30,000 to 200,000 per cm, and no gap is given where it ends well below the cells' lowest transitions. The index is at 633 nm, from ε∞ in a finite field, with that spectrum's dispersion.", "check_against_measurements": {"summary": "Against measurements on dense films and bulk glasses of oxides and oxynitrides, this method's mean error, and its root-mean-square error in a change, were: density 1% low and 5% (45 cases); Young's modulus 18% low and 21% (29 cases); index 1% high and 3% (34 cases); dielectric constant κ 3% low and 37% (76 cases); Tauc gap 13% low and 23% (31 cases, and 1 with no value). Over amorphous materials of all sorts, they were 1% high and 2% for 50 bond lengths, and 1% high and 13% for 53 coordination numbers. No formation energy or thermal conductivity was compared.", "properties": {"density": {"bar": "met", "least_change_taken_as_resolved": "12%"}, "Young's modulus": {"bar": "missed, with an error in a change of 21% (23% among films), against a bar of 11% and 64% for predicting no change", "least_change_taken_as_resolved": "26%"}, "refractive index": {"bar": "missed, with an error in a change of 4.1% among films, against a bar of 3.5% and 19% for predicting no change", "least_change_taken_as_resolved": "7%"}, "dielectric constant κ": {"bar": "missed, with an error in a change of 37% (45% among films), against a bar of 15% and 90% for predicting no change", "least_change_taken_as_resolved": "57%"}, "Tauc gap": {"bar": "missed, with an error in a change of 23%, against a bar of 9% and 39% for predicting no change", "least_change_taken_as_resolved": "26%"}, "mean bond length": {"bar": "missed, with an error in a change of 2.7% among films, against a bar of 2% and 22% for predicting no change", "least_change_taken_as_resolved": "4%"}, "mean coordination number": {"bar": "missed, with an error in a change of 13% (15% among films), against a bar of 10% and 69% for predicting no change", "least_change_taken_as_resolved": "17%"}}}, "atoms_in_the_cell": {"Al": 24, "Hf": 14, "O": 64}, "density_g_per_cm3": 6.163, "youngs_modulus_gpa": 169.81, "mean_coordination": 5.342, "mean_bond_length_angstrom": 1.939, "formation_energy_ev_per_atom": -3.428, "bulk_modulus_gpa": 133.075, "shear_modulus_gpa": 65.955, "failures": [], "structure_from_the_learned_potential": {"cubic_cell_side_angstrom": 10.409, "positions_angstrom": {"Al": [[5.251, 2.277, 0.708], [4.665, 4.708, 4.516], [2.4, 9.775, 10.15], [3.958, 1.53, 6.109], [6.381, 0.723, 5.273], [2.262, 3.918, 2.197], [1.507, 1.2, 4.079], [5.718, 10.191, 2.423], [5.981, 6.953, 2.592], [4.946, 0.973, 8.473], [7.574, 2.918, 9.631], [0.094, 8.048, 9.479], [8.765, 8.142, 3.805], [0.797, 6.397, 3.567], [0.36, 4.056, 4.837], [9.73, 2.862, 1.309], [3.099, 7.254, 8.883], [5.037, 8.944, 7.161], [6.463, 7.853, 5.245], [9.943, 0.643, 9.655], [8.134, 5.842, 0.354], [7.179, 4.108, 2.666], [3.999, 5.083, 0.346], [4.101, 2.243, 3.452]], "Hf": [[8.735, 1.366, 3.674], [9.959, 2.326, 6.832], [3.301, 7.47, 5.191], [1.886, 9.834, 6.847], [3.268, 7.618, 1.615], [6.174, 5.905, 8.333], [8.829, 9.395, 6.765], [3.099, 4.116, 7.12], [7.036, 3.472, 6.367], [0.573, 5.142, 9.994], [2.225, 2.269, 9.699], [0.256, 9.697, 2.045], [9.437, 5.991, 6.752], [7.375, 9.214, 9.819]], "O": [[8.027, 1.657, 5.584], [7.102, 7.218, 9.859], [10.047, 4.936, 8.26], [6.735, 9.919, 1.027], [4.714, 0.957, 4.562], [5.763, 1.673, 6.743], [6.553, 3.228, 1.309], [9.329, 9.796, 3.753], [1.444, 6.839, 9.129], [10.341, 0.204, 6.468], [4.192, 5.851, 9.121], [3.624, 8.397, 10.1], [6.386, 3.917, 4.327], [3.931, 10.396, 7.169], [3.431, 5.572, 5.707], [0.083, 2.16, 4.634], [9.534, 9.396, 0.054], [8.217, 2.801, 7.91], [0.97, 4.634, 3.23], [8.7, 3.225, 2.829], [4.834, 6.29, 1.341], [9.174, 4.018, 5.738], [2.274, 1.02, 5.652], [6.901, 0.556, 3.532], [2.369, 2.3, 3.049], [5.838, 9.739, 8.589], [7.547, 5.412, 6.926], [8.901, 1.947, 10.382], [4.824, 8.699, 5.312], [6.021, 1.944, 9.552], [3.841, 3.324, 0.358], [7.333, 5.807, 2.052], [2.113, 4.175, 8.907], [1.579, 8.591, 0.95], [1.105, 3.298, 0.811], [0.527, 1.785, 8.533], [9.307, 4.458, 0.621], [4.745, 1.256, 2.036], [1.293, 9.367, 8.746], [4.778, 8.624, 2.44], [4.025, 4.074, 2.937], [7.163, 4.698, 9.635], [8.488, 7.614, 5.487], [9.535, 7.85, 7.876], [1.262, 3.587, 6.344], [3.585, 0.699, 9.799], [3.515, 2.284, 7.868], [5.343, 4.343, 7.252], [3.905, 3.177, 5.313], [1.169, 0.628, 0.252], [2.428, 7.051, 3.385], [2.405, 5.54, 1.05], [1.682, 10.089, 3.256], [0.345, 5.922, 5.201], [6.1, 7.472, 7.048], [10.094, 7.537, 2.855], [9.694, 6.75, 0.01], [5.341, 6.403, 4.222], [1.597, 8.417, 5.604], [7.057, 8.091, 3.48], [8.567, 10.392, 8.467], [3.454, 7.961, 7.344], [10.06, 1.245, 2.15], [6.963, 9.606, 5.967]]}}, "structure_relaxed_by_dft": {"cubic_cell_side_angstrom": 10.396, "positions_angstrom": {"Al": [[5.256, 2.268, 0.715], [4.657, 4.707, 4.523], [2.396, 9.757, 10.141], [3.95, 1.532, 6.112], [6.376, 0.73, 5.275], [2.264, 3.911, 2.197], [1.506, 1.195, 4.074], [5.703, 10.176, 2.439], [5.972, 6.951, 2.58], [4.944, 0.97, 8.463], [7.575, 2.915, 9.631], [0.088, 8.033, 9.455], [8.748, 8.128, 3.797], [0.79, 6.388, 3.549], [0.358, 4.051, 4.825], [9.723, 2.853, 1.312], [3.089, 7.24, 8.856], [5.025, 8.934, 7.146], [6.442, 7.846, 5.23], [9.936, 0.634, 9.636], [8.122, 5.835, 0.35], [7.177, 4.105, 2.669], [4.004, 5.07, 0.338], [4.101, 2.252, 3.464]], "Hf": [[8.727, 1.369, 3.677], [9.954, 2.341, 6.834], [3.29, 7.462, 5.177], [1.877, 9.828, 6.841], [3.259, 7.595, 1.604], [6.166, 5.905, 8.326], [8.82, 9.389, 6.737], [3.104, 4.12, 7.126], [7.03, 3.471, 6.369], [0.571, 5.126, 9.977], [2.229, 2.254, 9.696], [0.249, 9.679, 2.047], [9.425, 5.986, 6.738], [7.363, 9.212, 9.812]], "O": [[8.018, 1.657, 5.589], [7.1, 7.214, 9.839], [10.04, 4.909, 8.232], [6.72, 9.915, 1.037], [4.712, 0.956, 4.565], [5.757, 1.672, 6.745], [6.558, 3.22, 1.312], [9.317, 9.782, 3.769], [1.436, 6.827, 9.114], [10.333, 0.215, 6.464], [4.178, 5.835, 9.096], [3.614, 8.375, 10.077], [6.38, 3.918, 4.328], [3.921, 10.383, 7.169], [3.413, 5.561, 5.693], [0.085, 2.156, 4.634], [9.521, 9.377, 0.056], [8.209, 2.802, 7.911], [0.968, 4.626, 3.218], [8.702, 3.23, 2.832], [4.842, 6.277, 1.327], [9.156, 4.018, 5.723], [2.273, 1.023, 5.646], [6.896, 0.561, 3.533], [2.37, 2.295, 3.047], [5.836, 9.722, 8.572], [7.54, 5.403, 6.937], [8.897, 1.932, 10.372], [4.807, 8.701, 5.297], [6.019, 1.941, 9.543], [3.842, 3.312, 0.363], [7.33, 5.803, 2.054], [2.11, 4.162, 8.903], [1.578, 8.577, 0.949], [1.104, 3.293, 0.817], [0.536, 1.774, 8.524], [9.288, 4.44, 0.605], [4.74, 1.258, 2.044], [1.277, 9.362, 8.742], [4.76, 8.611, 2.438], [4.013, 4.084, 2.941], [7.143, 4.691, 9.627], [8.454, 7.589, 5.473], [9.534, 7.839, 7.847], [1.269, 3.589, 6.33], [3.59, 0.687, 9.791], [3.513, 2.28, 7.862], [5.331, 4.345, 7.235], [3.912, 3.172, 5.305], [1.171, 0.627, 0.257], [2.418, 7.036, 3.372], [2.409, 5.534, 1.038], [1.685, 10.073, 3.247], [0.341, 5.92, 5.185], [6.076, 7.459, 7.03], [10.075, 7.532, 2.84], [9.676, 6.736, 0.0], [5.335, 6.403, 4.221], [1.584, 8.423, 5.58], [7.041, 8.098, 3.463], [8.563, 10.367, 8.448], [3.433, 7.955, 7.32], [10.046, 1.24, 2.151], [6.949, 9.594, 5.963]]}}, "run_times": ["melt and quench on the learned potential PET-MAD-S 1.6, 6 runs (99 to 102 atoms): 6,459 to 9,044 s each on 4 vCPUs (AMD EPYC).", "r²SCAN+rVV10 relaxation in VASP, 6 runs (99 to 102 atoms): 198 to 369 s each on 16 vCPUs (AMD EPYC, Intel Xeon).", "r²SCAN response to a field in VASP, 4 runs (99 to 102 atoms): 593 to 1,551 s each on 16 vCPUs (AMD EPYC, Intel Xeon).", "r²SCAN+rVV10 force constants in VASP, 4 runs (99 to 102 atoms): 431 to 593 s each on 16 vCPUs (AMD EPYC, Intel Xeon).", "r²SCAN+rVV10 elastic constants in VASP, 6 runs (99 to 102 atoms): 603 to 1,334 s each on 16 vCPUs (AMD EPYC, Intel Xeon).", "HSE06 levels in VASP, 4 runs (99 to 102 atoms): 114 to 205 s each on 16 vCPUs (AMD EPYC).", "r²SCAN optical spectrum in VASP, 4 runs (99 to 102 atoms): 380 to 662 s each on 16 vCPUs (AMD EPYC, Intel Xeon)."]}